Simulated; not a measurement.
{"formula": "BaMgRu2O8", "space_group": "P-3", "property": "relaxed structure and formation energy", "method": {"name": "r²SCAN", "program": "dft", "known_error": "On oxides and halides in our tests, it missed measured formation enthalpies by 0.07 eV per atom and volumes by 1% on average. Its competing phases and elements may have used one too. Put on one zero, their energies agreed within 0.13 meV per atom in nine of ten, but about one magnetic run in fifty ended in another state."}, "notes": ["A learned potential took the relaxation's first steps, and DFT finished it. No distortion of lower symmetry was looked for, except any that an order of spins or orbitals brings, so the crystal may be unstable against one.", "The hull is built from a list of measured and predicted phases of these elements, in the same method. Most of those were relaxed by a learned potential and then loosely by DFT, which in a few left the potential's cell as it was.", "In our tests the cohesive energies of 22 transition metals missed by 0.4 eV per atom on average, and a compound carries its elements' errors in proportion.", "A label such as O1 counts that element's sites, in the structure's order.", "The formation energy is relative to bcc Ba, hcp Mg, hcp Ru and O₂ molecules.", "Our list of phases has no other structure of this formula, so none was compared.", "Its gap is called direct or indirect in the zone of the magnetic cell, which is twice as large as the crystal's primitive cell and folds its bands.", "The calculation leaves out spin–orbit coupling, which is strong on Ru, and can change or remove the moments, and with them the order and any gap.", "r²SCAN can choose the wrong magnetic order, or give one to a crystal that really has none."], "caution": "Some of these results are doubtful; see the notes after them.", "values": {"formation_energy_eV_per_atom": -1.652, "energy_above_hull_meV_per_atom": 95, "cohesive_energy_eV_per_atom": 4.91, "band_gap_eV": 1.29, "gap_is_direct": false, "least_direct_gap_eV": 1.3, "density_g_per_cm3": 4.39, "volume_Å3_per_atom": 15.51, "magnetic_order": "antiferromagnetic", "kind_of_order_is_decided_in_this_method": true, "net_moment_μB_per_formula_unit": 0.0, "dimensions_of_bonding": 3, "is_polar": false, "nearest_neighbours_Å": {"Ru–O": 1.77, "Mg–O": 2.05, "Ba–O": 2.88}, "neighbours": {"Ba": "12 O (6 at 2.88 and 6 at 3.12 Å) [BaO₁₂ cuboctahedron]", "Mg": "6 O at 2.05 Å [MgO₆ octahedron, angles 84 to 96°]", "Ru": "4 O at 1.77 Å [RuO₄ tetrahedron, angles 103 to 115°]", "O1": "1 Ru at 1.77 Å and 3 Ba at 3.12 Å", "O2": "1 Ru at 1.77 Å, 1 Mg at 2.05 Å and 1 Ba at 2.88 Å"}, "shortest_distances_of_other_pairs_Å": {"Mg–Ru": 3.55, "Ba–Ru": 3.7, "Ba–Mg": 3.7}, "lowest_mixture_of_other_formulas": [{"formula": "BaRu2O6", "space_group": "P-31m", "share_of_atoms": 0.75, "formation_energy_eV_per_atom": -1.666, "structure_is_by_analogy": true}, {"formula": "MgO", "space_group": "Fm-3m", "share_of_atoms": 0.167, "formation_energy_eV_per_atom": -2.973, "structure_is_from": "the Materials Project"}, {"formula": "O2", "space_group": "C2/m", "share_of_atoms": 0.083, "formation_energy_eV_per_atom": -0.028, "structure_is_from": "the Materials Project"}], "energy_above_that_mixture_meV_per_atom": 95}, "structure": {"cell": {"a": 5.39, "c": 7.398}, "sites": [["Ba", "1a", 0, 0, 0], ["Mg", "1b", 0, 0, 0.5], ["Ru", "2d", "1/3", "2/3", 0.2697], ["O", "2d", "1/3", "2/3", 0.0304], ["O", "6g", 0.0546, 0.3182, 0.3242]], "relaxed_in": "r²SCAN", "before_relaxation": {"source": "a calculated one from the Alexandria database", "space_group": "P-3", "cell": {"a": 5.62, "c": 7.459}, "sites": [["Ba", "1a", 0, 0, 0], ["Mg", "1b", 0, 0, 0.5], ["Ru", "2d", "1/3", "2/3", 0.2611], ["O", "2d", "1/3", "2/3", 0.0207], ["O", "6g", 0.0912, 0.3177, 0.32]]}}, "notes_on_the_results": {"notes": ["Through its 12 O, Ba shares faces with 2 Mg, and edges with 6 Ba and 6 Ru. Through its 6 O, Mg shares faces with 2 Ba, and corners with 6 Ru. Through its 4 O, Ru shares edges with 3 Ba, and corners with 3 Mg.", "Without a U, the gap in r²SCAN of a compound with moments on an open d shell can be several times too narrow."]}, "run_times": {"relaxation_and_ground_state": ["The learned potential PET-MAD, first guess at the structure, which DFT may not use (12 atoms): 13 s on 4 vCPUs (AMD EPYC).", "r²SCAN single point, 7 runs: from 7 s (12 atoms, 48 k-points, light settings) to 13 s (24 atoms, 36 k-points, spin-polarised, light settings) on 4 vCPUs (AMD EPYC), summing to 73 s.", "r²SCAN single point, 6 runs (spin-polarised): from 9 s (24 atoms, 24 k-points, light settings) to 13 s (24 atoms, 36 k-points, light settings) on 16 vCPUs (AMD EPYC), summing to 64 s.", "r²SCAN relaxation (12 atoms, 4×4×4 k-mesh, spin-polarised, 7 steps): 12 s on 16 vCPUs (AMD EPYC).", "r²SCAN single point with band energies, 2 runs (24 atoms, 96 k-points, spin-polarised): 25 s (bands at 42 k-points) and 25 s (bands at 27 k-points) on 16 vCPUs (AMD EPYC).", "Together these used 39 vCPU-minutes."]}}